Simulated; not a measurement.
{"formula": "Rb2MgMnH6", "space_group": "P-3m1", "property": "relaxed structure and formation energy", "method": {"name": "r²SCAN", "program": "dft", "known_error": "On compounds other than oxides and halides in our tests, it missed measured formation enthalpies by 0.06 eV per atom and volumes by 1.6% on average. Its competing phases and elements may have used any of our builds. Put on one zero, their energies agreed within 0.13 meV per atom in nine of ten, but about one magnetic run in fifty ended in another state."}, "notes": ["A learned potential took the relaxation's first steps, and DFT finished it. No distortion of lower symmetry was looked for, except any that an order of spins or orbitals brings, so the crystal may be unstable against one.", "The hull is built from a list of measured and predicted phases of these elements, in the same method. Most of those were relaxed by a learned potential and then loosely by DFT, which in a few left the potential's cell as it was.", "In our tests the cohesive energies of 22 transition metals missed by 0.4 eV per atom on average, and a compound carries its elements' errors in proportion.", "The formation energy leaves out zero-point energy, which matters with so much hydrogen.", "Our list of phases has no other structure of this formula, so none was compared.", "Its gap is called direct or indirect in the zone of the magnetic cell, which is twice as large as the crystal's primitive cell and folds its bands.", "r²SCAN can choose the wrong magnetic order, or give one to a crystal that really has none."], "caution": "Some of these results are doubtful; see the notes after them.", "values": {"formation_energy_eV_per_atom": -0.256, "energy_above_hull_meV_per_atom": 8, "cohesive_energy_eV_per_atom": 2.3, "band_gap_eV": 1.06, "gap_is_direct": false, "least_direct_gap_eV": 1.08, "density_g_per_cm3": 2.75, "volume_Å3_per_atom": 15.46, "magnetic_order": "antiferromagnetic", "kind_of_order_is_decided_in_this_method": true, "net_moment_μB_per_formula_unit": 0.0, "dimensions_of_bonding": 3, "is_polar": false, "nearest_neighbours_Å": {"Mn–H": 1.7, "Mg–H": 1.99, "Rb–H": 2.95}, "neighbours": {"Rb": "9 H (3 at 2.95 and 6 at 3.04 Å)", "Mg": "6 H at 1.99 Å", "Mn": "6 H at 1.70 Å [MnH₆ octahedron]", "H": "1 Mn at 1.70 Å, 1 Mg at 1.99 Å and 3 Rb (1 at 2.95 and 2 at 3.04 Å)"}, "shortest_distances_of_other_pairs_Å": {"Mg–Mn": 2.45, "Rb–Mn": 3.64, "Rb–Mg": 3.76}, "lowest_mixture_of_other_formulas": [{"formula": "RbMgH3", "space_group": "P6_3/mmc", "share_of_atoms": 0.5, "formation_energy_eV_per_atom": -0.337, "structure_is_from": "the Materials Project"}, {"formula": "Rb2MnH6", "space_group": "Fm-3m", "share_of_atoms": 0.45, "formation_energy_eV_per_atom": -0.212, "structure_is_from": "Alexandria"}, {"formula": "Mn", "share_of_atoms": 0.05}], "energy_above_that_mixture_meV_per_atom": 8}, "structure": {"cell": {"a": 6.038, "c": 4.898}, "sites": [["Rb", "2d", "1/3", "2/3", 0.2873], ["Mg", "1a", 0, 0, 0], ["Mn", "1b", 0, 0, 0.5], ["H", "6i", 0.1311, 0.8689, 0.7061]], "relaxed_in": "r²SCAN", "before_relaxation": {"source": "a calculated one, made by putting other elements into a structure from the Materials Project or the Crystallography Open Database and relaxing it with the learned potential PET-OMat", "space_group": "P-3m1", "cell": {"a": 6.058, "c": 4.906}, "sites": [["Rb", "2d", "1/3", "2/3", 0.297], ["Mg", "1a", 0, 0, 0], ["Mn", "1b", 0, 0, 0.5], ["H", "6i", 0.1312, 0.8688, 0.7006]]}}, "notes_on_the_results": {"notes": ["Through its 6 H, Mg shares faces with 2 Mn. Through its 6 H, Mn shares faces with 2 Mg. That count leaves out Rb.", "The formation energy is relative to bcc Rb, hcp Mg, antiferromagnetic δ-Mn (lower in r²SCAN than its usual form) and H₂ molecules.", "The relaxed crystal is itself among the listed phases, one built by analogy with a form of Rb₂LiMnH₆.", "In its magnetic order, a distortion strains the crystal by up to 1.0% and shifts atoms by up to 0.02 Å, which is averaged out in the structure that is given.", "Without a U, the gap in r²SCAN of a compound with moments on an open d shell can be several times too narrow."]}, "run_times": {"relaxation_and_ground_state": ["r²SCAN single point, 2 runs (10 atoms, spin-polarised): 11 s (384 k-points, light settings) and 16 s (80 k-points) on 4 vCPUs.", "r²SCAN single point, 2 runs (spin-polarised): 7 s (10 atoms, 640 k-points) and 8 s (20 atoms, 192 k-points, light settings) on 16 vCPUs (AMD EPYC).", "r²SCAN relaxation (10 atoms, 252 k-points, spin-polarised, 5 steps): 34 s on 16 vCPUs (Intel Xeon).", "r²SCAN single point, 2 runs (10 atoms, 384 k-points, light settings): 5 s and 9 s (spin-polarised) on 4 vCPUs (AMD EPYC).", "r²SCAN single point, 9 runs (20 atoms, spin-polarised): from 6 s to 15 s (both of those: 192 k-points, light settings) on 16 vCPUs, summing to 89 s.", "r²SCAN relaxation, 2 runs (20 atoms, 60 k-points, spin-polarised): 13 s (5 steps) and 14 s (6 steps) on 16 vCPUs (AMD EPYC).", "r²SCAN single point with band energies, 2 runs (20 atoms, 144 k-points, spin-polarised): 8 s (bands at 25 k-points) and 25 s (bands at 84 k-points) on 16 vCPUs.", "Together these used 56 vCPU-minutes."]}}